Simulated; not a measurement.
{"formula": "Bi10O12(SeO4)3", "space_group": "C2", "property": "point defect", "of": {"defect": "Mg on Bi's site", "site": ["Bi", "4c", 0.2412, 0.4961, 0.8152]}, "method": {"name": "r²SCAN supercell at one k-point, searched from several starting structures in PBEsol, corrected for its size, and set against HSE06's band edges", "program": "VASP 6.6.1, with our DFT code for the band edges and the permittivity, and pydefect 0.10.1 for the correction", "known_error": "Twenty-four acceptors' levels were 0.26 eV from measured ones on average, and mostly too deep; formation energies were 0.5 eV off for Schottky and Frenkel pairs, nearly all in halides, and a like calculation of neutral oxygen vacancies was 0.8 eV off."}, "notes": ["This Mg has no valence electron left to give once the defect's charge is −1, so at +1 the further holes are on the host's atoms. Only the nearest neighbours are listed, so longer bonds may be left out. In such a compound of Bi, HSE06's gap may be too wide as well as too narrow, and the levels' depths err with it. The edges' error also passes into the formation energies of charged states, and of those with a shallow or localised carrier.", "The remaining notes are on the crystal's structure and ground state.", "With spin–orbit coupling a gap in r²SCAN is usually too narrow, so it needn't be nearer the real one than the gap without."], "caution": "Some of these results are doubtful; see the notes after them.", "values": {"host_band_gap_eV": 3.91, "stable_charges": [2, 1, -1], "further_charges_may_be_stable": true, "transition_levels": [{"charges": "+2/+1", "above_valence_band_eV": 1.13, "below_conduction_band_eV": 2.77}, {"charges": "+1/-1", "above_valence_band_eV": 1.17, "below_conduction_band_eV": 2.74}], "formation_energy_with_fermi_level_at_valence_band_top_eV": {"+2": -1.01, "+1": 0.12, "-1": 2.46}, "formation_energy_with_fermi_level_in_mid_gap_eV": 0.51, "growth_for_these_energies": {"chemical_potentials_from_elements_at_0_K_eV": {"Mg": -5.33, "Bi": -2.31}, "in_equilibrium_with": ["solid Bi₁₄O₂₀(SeO₄) (structure by analogy)", "solid MgO from the Materials Project", "solid Bi₂O₂(SeO₃) from the Materials Project"]}, "unpaired_electrons": {"+2": 1, "+1": 0, "-1": 0}}, "structure": {"cell": {"a": 23.791, "b": 5.706, "c": 8.502, "beta": 97}, "sites": [["Bi", "4c", 0.0347, 0, 0.3156], ["Bi", "4c", 0.077, 0.4985, 0.5877], ["Bi", "4c", 0.1463, 0.4959, 0.2398], ["Bi", "4c", 0.1933, 0.9236, 0.5443], ["Bi", "4c", 0.2412, 0.4961, 0.8152], ["Se", "2a", 0, 0.4875, 0], ["Se", "4c", 0.1304, 0.9728, 0.9177], ["O", "2b", 0, 0.2064, 0.5], ["O", "2b", 0, 0.7231, 0.5], ["O", "4c", 0.0201, 0.3278, 0.8553], ["O", "4c", 0.0526, 0.6543, 0.079], ["O", "4c", 0.0798, 0.9031, 0.7759], ["O", "4c", 0.1007, 0.274, 0.3942], ["O", "4c", 0.1077, 0.7578, 0.4154], ["O", "4c", 0.1127, 0.0972, 0.0794], ["O", "4c", 0.1686, 0.7366, 0.9735], ["O", "4c", 0.1739, 0.1518, 0.8371], ["O", "4c", 0.1771, 0.5726, 0.6336], ["O", "4c", 0.2207, 0.7593, 0.3395], ["O", "4c", 0.2235, 0.2758, 0.3129]], "relaxed_in": "r²SCAN", "starting_structure": "a guess, made by putting other elements into another crystal's structure, and relaxing or resizing it with learned potentials"}, "ground_state": {"method": "r²SCAN", "program": "our DFT code", "energy_above_hull_meV_per_atom": 0, "magnetic_order": "none"}, "notes_on_the_results": {"notes": ["Charges from +3 to −1 were calculated, in a supercell of 74 atoms whose images lie 10.2 Å apart. There, at one mean-value k-point, away from Γ, VASP relaxed 19 defect structures with PBEsol, and then, with r²SCAN, the best at each charge that the defect held. A relaxation stops, often at its first step in the second functional, once it is predicted to gain under 4 meV more in the first or 8 meV in the second, and that gain is counted. One that runs out of steps may have up to 50 meV left. The size correction (after Kumagai and Oba) uses a static permittivity of 20 to 44 by axis. Of three sites it is on the one that is lowest at a charge of −1, by 0.17 and 0.36 eV in PBEsol. Its other charges were started only there, and on another site its levels may differ. Of the five sites that Bi has, only three were calculated.", "Aligned by the mean electrostatic potential, HSE06's valence-band top lies 0.51 eV below r²SCAN's, and its conduction-band bottom 0.29 eV above r²SCAN's, whose gap is 3.10 eV with the supercell's settings. These values leave out spin–orbit coupling, which narrows the ground state's gap by 0.28 eV. Unless it is said below, a deep level stays put while those edges move, so its depth changes by that edge's shift.", "The level (+1/−1) takes more than one electron at once (negative U), and there the charge 0 lies 0.38 eV higher with its hole self-trapped (and its self-interaction taken out).", "At a charge of −1, it has 5 O at 1.98 to 2.28 Å, where Bi had 3 O at 2.08 to 2.16 Å, and lies 0.3 Å off the site, and one O atom has moved 1.0 Å towards the defect's site. At a charge of +1, it has 6 O at 2.03 to 2.17 Å, where Bi had 3 O at 2.08 to 2.16 Å, and lies 0.3 Å off the site, and one O atom has moved 1.4 Å off its site, and two O have formed a bond of 1.51 Å. At a charge of +2, with one unpaired electron and 93% of the atoms' spin on two O, it has 6 O at 2.00 to 2.17 Å, where Bi had 3 O at 2.08 to 2.16 Å, and lies 0.5 Å off the site, and one O atom has moved 1.4 Å off its site, and two O have formed a bond of 1.35 Å.", "By these energies the crystal can't form from O₂ at 1000 K and 1 bar (−1.10 eV for O), so the growth that needs the least of that gas is taken, whether or not it is the best.", "The following capture's numbers are only for information, and aren't settled, since one of its two states is never stable. At a charge of 0 the defect can capture an electron from the conduction-band bottom, which frees 3.12 eV. The atoms then move, by 4.5 amu^½ Å in mass-weighted distance, and give 0.74 eV to phonons, so the emission peaks at 2.38 eV. Of that relaxation, 0.27 eV is the correction for the cell's size, mostly for the ions' polarisation beyond it. The motion and its forces are only those within the cell. By the forces that set off that motion, the phonons' mean energy is 54 meV, and so the Huang–Rhys factor is 14. That makes the band 0.47 eV wide at half its height in the cold, and 0.53 eV at 300 K. The two states' parabolas cross 1.9 eV up, which is the classical barrier to capture without light. Any error in HSE06's gap passes into these energies. This capture is at the level (0/−1), 0.79 eV above the valence-band top and 3.12 eV below the conduction-band bottom. That isn't among the levels above, since the state at a charge of 0 misses being stable by 0.38 eV where it comes nearest. In that state the hole traps itself. 29% of its orbital is on one O, with 22% on one Bi and 23% in all on two more O, up to 4.5 Å away. The first O's bond to Mg, of 1.98 Å, lengthens by 0.04 Å, and its 2 bonds to Bi, of 2.14 to 2.25 Å, lengthen by between 0.02 and 0.08 Å. Farther out, four O at 4.02 to 6.95 Å move most, by 0.17 to 0.22 Å.", "At a charge of +1 at least one starting structure didn't settle, or rearranged the whole cell, and is left out.", "These further numbers aren't settled. A state at a charge of +3 isn't counted, since this method can't put a further, loosely held hole on the same footing as the trapped first one. If it is counted, then by r²SCAN's own states, at +3, +2, +1, 0 and −1, without the trapped one, (+3/+2) lies 0.32 eV above the valence-band top.", "With the Fermi level at the valence-band top, the formation energy is 1.67 eV at a charge of 0. By these runs that charge is never stable.", "With the Fermi level less than 0.51 eV above the valence-band top, or less than 1.44 eV below the conduction-band bottom, its energy is below zero, so it would form until it had pushed the Fermi level back.", "The remaining notes are on the crystal's structure and ground state.", "The ground state's band edges weren't searched for again with spin–orbit coupling, so its gap with that may be too wide.", "Without spin–orbit coupling, a wide gap in r²SCAN of an oxide of Bi is typically within about 10% of the measured edge of absorption."]}, "run_times": {"this_property": ["Our DFT code, r²SCAN single point, 2 runs (37 atoms): 15 s (25 k-points) and 37 s (80 k-points) on 16 vCPUs (AMD EPYC).", "Our DFT code, HSE06 single point with band energies (37 atoms, 15 k-points, bands at 6 k-points): 19 min on 16 vCPUs (Intel Xeon).", "Our DFT code, r²SCAN single point with band energies (37 atoms, 36 k-points, bands at 4 k-points): 30 s on 16 vCPUs (Intel Xeon).", "Our DFT code, r²SCAN DFPT Γ-point phonons, permittivity and Born charges with their ground state (37 atoms, 25 k-points, further k-points of its own for the field's response): 4.6 min on 16 vCPUs (AMD EPYC).", "Our DFT code, r²SCAN DFPT Γ-point phonons with their ground state (37 atoms, 80 k-points): 14 min on 16 vCPUs (AMD EPYC).", "pydefect, finite-size charge corrections, 29 runs: 2 to 4 s each on 4 vCPUs, summing to 68 s.", "Its runs, timed or not, include those on the perfect crystal, and any on an element, but not those behind its hull of competing phases."]}}